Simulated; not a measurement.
{"property": "adsorption energy", "adsorbate": "SiPh(OMe)3", "adsorbate_name": "trimethoxy(phenyl)silane", "adsorbate_formula": "C9H14O3Si", "surface": "bare α-MoO₃(010)", "definition": "The energy of the slab with one adsorbate, less those of the relaxed clean slab and the free adsorbate, so that a negative one means binding. It has no zero-point, thermal or spin–orbit term.", "method": "Plane-wave PAW DFT, with a dipole correction and Gaussian smearing of 0.01 eV, extrapolated to none. r²SCAN+rVV10 relaxed the slabs at a cutoff of 570 eV with a shifted 2×2 mesh. rev-vdW-DF2, RPBE-D3, HSE06-D3 and ωB97M-V are self-consistent single points on those structures, at 510 eV (570 for ωB97M-V). D3 is the dftd3 library's, with zero damping for RPBE and Becke–Johnson damping for HSE06. The free adsorbate is in a box, at Γ, relaxed from a conformer that the learned potential OrbMol chose. The DFT code's cutoffs are the middle of a smooth edge, and its single points have its search for lower electronic states. The slab's runs have no spin, and that with the adsorbate was tested for a magnetic state.", "slab": "The slab was cut from the bulk crystal, with one double layer of octahedra, of which the lower Mo and two in three of their O are held. Its cell has 54 O and 18 Mo, and one adsorbate on one side, which is 0.77 per nm².", "search": "The learned potential PET-MAD with D3 and another learned potential proposed poses from 240 starts and 64 further moves. DFT took a few steps in 10 trials, and went on to relax 4. The search was for the whole molecule, and didn't look for its reactions, whose products may lie much lower. Starts were put in contact, so a barrier may lie between the gas and a structure here.", "known_errors": "Against 25 measured energies of small molecules on bare MgO, TiO₂ and ZnO, r²SCAN+rVV10 passed our check. It missed them by 0.12 eV on average (20% of their mean), always binding too strongly, and changes between like cases by 0.08 eV (23%). The other methods' errors in the energies were 9% in rev-vdW-DF2, 17% in RPBE-D3, 24% in HSE06-D3 and 19% in ωB97M-V. None of those adsorbates had Si, so this case counts as unchecked. In 76 adsorptions of molecules on silicon and, less often, its oxide and nitride, mostly weak ones, the mean differences from our values corrected to CCSD(T) were 8% (0.05 eV) for r²SCAN+rVV10, 10% for rev-vdW-DF2, 12% for ωB97M-V, 15% for RPBE-D3 and 17% for HSE06-D3. In 70 random cases, two searches that were at least as thorough as this one differed by over 0.05 eV in five (by up to 1.2 eV, or about 50%), and in a sixth only one of them found a minimum with the molecule whole. So a lower structure is missed in a few per cent or more. In 25 cases, 1.3 to 2 times the area moved the energy by 0.02 eV on average (1%), and 0.19 at most. In 27 cases on nine crystalline faces, a slab half as thick again moved it by 0.01 eV on average (1%) and 0.08 at most, but on rutile TiO₂(110) the thickness moved it by up to 0.3 eV (12%).", "notes": ["The face's indices are those of the setting Pbnm. The slab is one sheet, which is too thin for a step that removes Mo."], "adsorption_energy_eV": {"r²SCAN+rVV10": -0.58, "rev-vdW-DF2": -0.49, "RPBE-D3": -0.59, "HSE06-D3": -0.69, "ωB97M-V": -0.6}, "agreement": "The 5 functionals agree on the sign. They span 0.20 eV, or 34% of r²SCAN+rVV10's value.", "log10_of_the_desorption_rate_per_s": {"about": "Only an estimate, which takes the binding energy for the barrier. Its prefactor of 1e16 per second is assumed, and could be off by two or three powers of ten. Each 0.1 eV of error in the energy is about another, and r²SCAN+rVV10 mostly binds too strongly, so the true rate is probably higher, and may lie outside the range. A reaction may come first.", "150 °C": {"r²SCAN+rVV10": 9, "range_over_the_functionals": [8, 10]}, "300 °C": {"r²SCAN+rVV10": 11, "range_over_the_functionals": [10, 12]}}, "in_r²SCAN+rVV10": {"geometry": {"about": "A bond here is a distance within 0.4 Å of the sum of two covalent radii, or 0.3 Å with H.", "binding": "No atom of it is within bonding distance of the surface, and it has no ordinary hydrogen bond.", "pair_that_comes_nearest_to_a_bond_ang": {"adsorbate H to surface O": 2.49}, "height_of_its_lowest_C_over_the_outermost_O_ang": 2.05, "largest_move_in_the_slab_but_for_H_ang": {"O": 0.07}, "shortest_distance_to_its_periodic_images_ang": 2.94}, "parts_of_the_energy_eV": {"straining_the_slab": 0.01, "straining_the_adsorbate": 0.02, "between_its_periodic_images_without_the_slab": -0.02, "joining_the_two_in_those_shapes": -0.59}, "rVV10's_term_within_the_whole_eV": -0.46, "bader_charges_e": {"net_on_the_adsorbate's_atoms": 0.06}, "dipole_of_the_free_adsorbate_debye": 0.9, "shift_of_the_vacuum_level_on_adsorption_eV": -0.13, "structure": {"about": "In Å, from the slab's nearest atom, with z along the outward normal.", "cell_ang": [[11.036, 0.0, 0.0], [0.0, 11.71, 0.0], [0.0, 0.0, 30.0]], "adsorbate": ["Si -1.88 0.41 3.40", "C -3.98 2.11 2.54", "C -5.30 2.45 2.28", "C -6.32 1.53 2.52", "C -6.01 0.28 3.04", "C -4.68 -0.05 3.30", "C -3.65 0.85 3.05", "H -3.19 2.83 2.34", "H -5.55 3.43 1.90", "H -7.35 1.80 2.32", "H -6.80 -0.44 3.23", "H -4.45 -1.04 3.70", "C -2.02 -1.96 2.07", "O -1.65 -1.20 3.21", "H -3.09 -1.86 1.85", "H -1.45 -1.64 1.18", "H -1.79 -3.01 2.26", "C 0.44 1.48 2.60", "O -0.97 1.34 2.43", "H 0.81 2.15 1.82", "H 0.94 0.51 2.51", "H 0.67 1.90 3.58", "C -1.92 0.02 6.06", "O -1.41 0.72 4.93", "H -3.00 0.17 6.16", "H -1.71 -1.05 5.98", "H -1.43 0.42 6.95"], "nearest_atoms_of_the_slab": ["O 0.00 0.00 0.00", "O -3.71 4.01 0.02", "O -0.06 3.96 0.02", "O -3.75 0.02 0.02", "O -7.44 3.95 0.03", "O -3.73 -3.89 0.01", "O -0.06 -3.87 0.01", "O -7.47 0.01 0.01", "O -0.06 -1.97 -1.88", "Mo -0.05 0.20 -1.65", "O -1.90 -0.09 -2.17", "O -3.74 -1.97 -1.86", "Mo -0.06 -3.71 -1.65", "O -0.06 1.94 -1.85"]}}, "orbital_levels_from_the_vacuum_eV": {"about": "A thin slab's edges differ from a thick crystal's, and may be those of either face. An empty level within 1.2 eV of the vacuum is left out.", "r²SCAN+rVV10": {"clean_slab_over_the_whole_zone": {"highest_filled": -8.9, "lowest_empty": -6.58}, "free_adsorbate": {"highest_filled": -6.49, "lowest_empty": -1.35}, "clean_slab_on_the_mesh": {"highest_filled": -9.01, "lowest_empty": -6.4}, "with_the_adsorbate_on_the_mesh": {"highest_filled": -6.6, "lowest_empty": -6.27, "shares_of_those_on_the_adsorbate": [0.98, 0.0]}}, "HSE06": {"clean_slab_over_the_whole_zone": {"highest_filled": -9.62, "lowest_empty": -6.35}, "free_adsorbate": {"highest_filled": -6.94}, "clean_slab_on_the_mesh": {"highest_filled": -9.74, "lowest_empty": -6.15}, "with_the_adsorbate_on_the_mesh": {"highest_filled": -7.04, "lowest_empty": -6.08, "shares_of_those_on_the_adsorbate": [0.98, 0.0]}}}, "runs_below": "They are those on the slab with its adsorbate, and any that ran out of memory. The references' had like inputs, and are left out with their warnings. The first steps were stopped after six on purpose, which the DFT code can call a failure.", "run_times": ["relaxations with a learned potential, and not DFT (99 atoms): 67 s on one shared H100.", "search for poses with the learned potential PET-MAD-S 1.6.0 and D3 (99 atoms): 1,634 s on 16 vCPUs (AMD EPYC).", "r²SCAN+rVV10 first steps from several poses in the DFT code, 3 runs (99 atoms): 603 to 1,085 s each on 8 vCPUs (AMD EPYC, Intel Xeon).", "r²SCAN+rVV10 relaxation, 4 runs (99 atoms): 131 to 678 s each on 8 vCPUs (Intel Xeon).", "r²SCAN+rVV10 single point, 2 runs (99 atoms): 441 to 464 s each on 16 vCPUs (AMD EPYC).", "rev-vdW-DF2 and RPBE single points (99 atoms): 84 s on 8 vCPUs (AMD EPYC).", "run in the DFT code that needed more memory, 4 runs: 797 to 2,767 s each on 8 vCPUs (AMD EPYC, Intel Xeon).", "HSE06 single point (99 atoms): 1,082 s on 16 vCPUs (Intel Xeon).", "ωB97M-V single point (99 atoms): 5,721 s on 16 vCPUs (Intel Xeon)."]}